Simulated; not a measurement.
{"material": "amorphous Si₅₀Ta₅₀ oxide", "nominal_atomic_percent": {"O": 69.23, "Si": 15.38, "Ta": 15.38}, "how_its_cells_were_made": "The learned potential PET-MAD-S 1.6 cooled 6 melts of about 104 atoms (starting temperature 4300 to 4500 K) at 94 to 99 K/ps, with its pressure corrected to DFT's, to 45% of their starting temperature, and then to 300 K in a few ps. VASP, in r²SCAN+rVV10 without spin, then relaxed each glass's atoms and volume at 0 K. Springs kept the hot anions from pairing. So fast a quench leaves more disorder than a real glass has, and the composition may really crystallise or unmix.", "cell": "Number 2 of 6. One cell's values scatter about the glass's.", "atoms_in_the_cell": {"O": 72, "Si": 16, "Ta": 16}, "structure": {"method": "A learned potential's quench, last relaxed in r²SCAN+rVV10 by our DFT code.", "cubic_cell_side_angstrom": 11.674, "positions_angstrom": {"O": [[8.74, 10.31, 1.71], [3.4, 3.14, 3.26], [9.67, 2.49, 10.84], [9.19, 0.03, 4.03], [0.02, 1.0, 0.11], [0.69, 5.06, 11.57], [2.03, 10.68, 5.14], [2.41, 8.87, 9.66], [1.57, 2.95, 9.6], [6.91, 11.66, 10.27], [4.95, 11.54, 6.05], [2.01, 4.17, 5.24], [0.5, 6.71, 9.34], [2.48, 0.95, 1.93], [9.45, 11.49, 11.06], [5.39, 6.63, 3.49], [6.77, 2.6, 9.84], [1.62, 10.51, 0.19], [4.16, 3.67, 9.55], [6.16, 10.46, 1.04], [6.15, 5.16, 8.9], [2.21, 8.38, 3.78], [0.05, 9.1, 10.24], [6.26, 2.06, 4.54], [6.62, 9.68, 6.71], [7.51, 0.74, 6.4], [5.04, 1.74, 1.89], [4.31, 6.92, 0.06], [4.73, 9.34, 10.59], [8.5, 4.27, 9.17], [11.62, 9.12, 4.98], [4.6, 9.05, 5.28], [8.36, 3.26, 2.96], [5.38, 1.06, 8.28], [1.76, 7.94, 0.35], [7.56, 0.89, 2.09], [4.72, 1.28, 10.8], [0.96, 6.05, 2.03], [11.05, 0.9, 9.26], [0.16, 6.29, 4.94], [3.48, 5.6, 1.97], [10.69, 8.24, 7.37], [11.26, 0.92, 2.67], [11.47, 0.27, 5.29], [1.64, 1.06, 7.0], [9.38, 10.0, 6.11], [6.66, 3.17, 7.29], [6.56, 7.26, 1.22], [10.2, 6.53, 2.65], [4.25, 9.6, 7.91], [3.04, 3.01, 0.58], [6.05, 4.22, 2.38], [9.63, 4.93, 4.6], [1.67, 7.61, 7.08], [1.96, 1.6, 4.57], [4.42, 8.69, 2.17], [2.48, 0.58, 9.81], [9.72, 4.99, 11.59], [10.83, 3.86, 2.45], [10.96, 4.26, 9.35], [0.89, 10.35, 8.07], [3.33, 6.51, 5.17], [5.65, 4.88, 11.58], [7.08, 10.54, 3.91], [9.55, 7.56, 5.04], [0.8, 10.31, 2.79], [7.4, 8.94, 11.09], [10.24, 2.41, 4.6], [4.42, 7.18, 9.07], [1.69, 5.05, 7.67], [2.72, 5.45, 10.46], [4.07, 2.58, 5.88]], "Si": [[5.01, 10.0, 6.54], [9.65, 4.01, 10.27], [10.57, 0.91, 4.12], [10.41, 1.06, 10.76], [5.98, 1.19, 9.79], [9.72, 3.61, 3.67], [1.4, 0.45, 5.51], [4.03, 8.73, 9.27], [1.44, 9.16, 11.02], [8.12, 11.24, 2.83], [2.89, 2.92, 4.8], [10.34, 8.72, 5.86], [10.33, 6.36, 4.29], [7.01, 3.79, 8.76], [1.25, 9.6, 4.17], [3.52, 2.23, 1.95]], "Ta": [[6.61, 2.44, 2.81], [1.76, 5.96, 5.94], [10.99, 5.34, 1.36], [4.08, 7.88, 3.94], [7.79, 10.61, 11.63], [5.38, 5.82, 1.66], [5.53, 8.74, 0.57], [2.26, 6.17, 0.62], [4.72, 5.53, 10.09], [0.56, 8.35, 8.43], [1.08, 0.39, 8.65], [0.91, 0.06, 1.52], [5.69, 1.7, 6.48], [7.75, 10.77, 5.68], [1.04, 4.84, 9.43], [3.21, 2.37, 10.46]]}}, "density": {"method": "The volume that VASP's r²SCAN+rVV10 gave after the learned potential's quench.", "known_error": "It was 4% from the measured density (root mean square) in 45 oxide glasses and dense films.", "g_per_cm3": 4.69}, "thermal_conductivity": {"method": "Calculated by the harmonic theory of Allen and Feldman, in r²SCAN+rVV10 without spin, by our plane-wave PAW DFT code. That relaxed the cell's atoms again at its volume, to 0.003 eV/Å, and found its force constants by perturbation theory, at 500 eV and Γ. They were interpolated to 4×4×4 wavevectors, with the long-ranged forces of the Born charges. A mode's diffusivity sums its couplings to the others by the heat flux, and we gave that sum's delta function a Gaussian's standard deviation of 1.2 meV, which is four spacings of the lower half of the modes. The modes have Bose–Einstein statistics, and the structure is frozen at every temperature. Anharmonicity, the long free paths of sound waves, any electrons' heat and a film's interfaces are left out.", "known_error": "It usually reads low, and it failed its check on films. For about 55 bulk oxide glasses at room temperature, it gave a median 0.8 of the measured value, and 0.65 to 1.1 for eight in ten. About a quarter of those were measured as diffusivities, which we multiplied by our own heat capacities. For 19 oxide and nitride films the median was 0.8 too, but that range was 0.5 to 1.6, and it predicted the changes between one laboratory's films no better than assuming none. In–Zn and In–Ga–Zn oxides read 0.45 to 0.75, and no oxide of Hf or Zr could be checked. Other temperatures are nearly unchecked, and the cold values can be much lower still, as Si₃N₄'s was at 100 K.", "at_300_k_w_per_m_k": 0.549, "along_x_y_and_z_at_300_k_w_per_m_k": [0.505, 0.596, 0.545], "by_temperature_w_per_m_k": {"100 K": 0.305, "150 K": 0.399, "200 K": 0.464, "250 K": 0.511, "300 K": 0.549, "400 K": 0.602, "500 K": 0.637, "600 K": 0.659}}, "dielectric_response": {"method": "Perturbation theory in r²SCAN+rVV10 by our DFT code, on a shifted 2×2×2 mesh, with the ions' part from the harmonic modes at Γ. One soft mode can dominate that part in a cell.", "known_error": "These weren't themselves checked against measurements. In 356 oxide cells both constants were a median 2% above those of a method in VASP, whose static constant erred by about 25% against measured oxides. That one was 1.6 to 1.8 times too high for five of nine films with much La or Zr, and only 0.4 to 0.6 of the four highest measured constants, those of Nb₂O₅, SrTa₂O₆, LaLuO₃ and a bismuth borate.", "electronic_dielectric_constant": 2.97, "static_dielectric_constant": 8.34, "mean_born_charges_e": {"O": -2.01, "Si": 3.71, "Ta": 5.33}}, "run_times": ["r²SCAN+rVV10 relaxation, perturbation theory with a field and Allen–Feldman sums in our DFT code (104 atoms): 632 s on 16 vCPUs (Intel Xeon)."]}